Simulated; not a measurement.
{"material": "RhO₂ on H-terminated diamond(111)", "family": "contacts to diamond", "design": {"semiconductor": "diamond", "face": "(111)", "contact": "RhO2", "termination": "H"}, "name": "RhO₂ on H-terminated diamond(111)", "semiconductor": "diamond", "semiconductor_face": "(111)", "contact": "RhO2", "contact_structure": "relaxed from COD 1538934", "contact_space_group": "P4_2/mnm", "spin": "none, so any magnetic order is left out", "terminating_element": "H", "segregated_element": null, "method": "Periodic cells of alternating semiconductor and contact, each with two interfaces and its own orientation of the contact, which takes the strain. The learned potential PET-MAD chose each cell's endings and arrangement. Our DFT code then relaxed all but the semiconductor's middle in r²SCAN (PAW, 480 eV). A barrier joins r²SCAN's Fermi level to the bulk's HSE06 band edges through the electrostatic potential in that middle, with spin–orbit coupling in the valence edge. It and the interface energy are means of the cell's two interfaces. The interface energy is against the bulk semiconductor and the strained contact, whose strain energy is the learned potential's, at the chemical potentials given, which are in the middle of any range that is left free, and against the pure element for any added atoms. That with no reservoir has each cell at the potentials that favour it least, of those that the two crystals allow. A relaxation has settled once its forces are under 0.12 eV/Å and the next step promises under 0.03 eV, or once they are under 0.35 eV/Å and two steps have gained under 0.03 eV.", "check_against_measurements": {"summary": "This method failed its comparison with measurements on such contacts. Against published hole barriers of 38 contacts on bare or terminated diamond, it was 0.62 eV off (root mean square), and 0.31 eV too high on average. The difference between two contacts or terminations was 0.66 eV off, which ties with the 0.67 eV of predicting none. Compounds and interface energies are unchecked. That comparison came before terminated faces were made to keep their order, and a rerun of most of those cases was no better. The calculated gap is 5.30 eV, against a measured 5.47 (as quoted by Baumann and Nemanich, Journal of Applied Physics 83, 2072, 1998). So these values are this method's, and aren't known to be a real contact's.", "properties": {}}, "notes": ["every interface is clean and at 0 K; the search lets the outer 3 to 4 Å of each crystal mix, which for a reactive metal can take up most or all of the contact, as that may be only 11 Å thick", "the search is short and can miss the lowest arrangement, and the barriers have no image lowering or band bending", "the k-mesh is shifted to leave out the zone's centre, so states at a band's very edge aren't sampled; a negative barrier means that the Fermi level lies in the band, and its size is rough", "VASP supplied the band edges' small steps from the k-mesh to the true extrema, and the spin–orbit shift", "each face has one terminating atom for each of its outer atoms, and the search favoured arrangements that keep that layer on it under the contact"], "caution": "Some of these results are doubtful; see the notes after them.", "electron_barrier_eV": 4.76, "hole_barrier_eV": 0.53, "hse06_band_gap_eV": 5.3, "interface_energy_J_per_m2": 0.56, "interface_energy_with_no_reservoir_J_per_m2": 0.56, "values_are": "means over the cells", "cells_without_a_result": 0, "barrier_standard_error_eV": 0.1, "barrier_standard_error_is": "from the 0.14 eV by which such a contact's cells usually scatter", "chemical_potentials_against_the_elements_eV": {"C": 0.0, "Rh": -1.43, "O": -0.71}, "cells": [{"contact_face": "(100)", "contact_strains_percent": [1.9, -2.8], "area_angstrom2": 54.9, "formula": "C220H20O56Rh28", "electron_barrier_eV": 4.76, "hole_barrier_eV": 0.54, "interface_energy_J_per_m2": 0.82, "k_mesh": [6, 2, 1], "largest_force_eV_per_angstrom": 0.146, "relaxation_settled": true, "thickest_mixed_layer_angstrom": 0.0, "contact_atoms": 84, "contact_atoms_over_3.6_angstrom_from_the_semiconductors": 76, "structure_from_the_learned_potential": {"lattice_angstrom": [[0.0, 4.361, 0.0], [-12.589, 0.0, 0.0], [2.828, -1.568, 42.994]], "species": ["Rh", "Rh", "Rh", "Rh", "O", "O", "O", "O", "O", "O", "O", "O", "Rh", "Rh", "Rh", "Rh", "O", "O", "O", "O", "H", "H", "H", "H", "H", "H", "H", "H", "H", "H", "C", "C", "C", "C", "C", "C", "C", "C", "C", "C", "C", "C", "C", "C", "C", "C", "C", "C", "C", "C", "C", "C", "C", "C", "C", "C", "C", "C", "C", "C", "C", "C", "C", "C", "C", "C", "C", "C", "C", "C", "C", "C", "C", "C", "C", "C", "C", "C", "C", "C", "C", "C", "C", "C", "C", "C", "C", "C", "C", "C", "C", "C", "C", "C", "C", "C", "C", "C", "C", "C", "C", "C", "C", "C", "C", "C", "C", "C", "C", "C", "C", "C", "C", "C", "C", "C", "C", "C", "C", "C", "C", "C", "C", "C", "C", "C", "C", "C", "C", "C", "C", "C", "C", "C", "C", "C", "C", "C", "C", "C", "C", "C", "C", "C", "C", "C", "C", "C", "C", "C", "C", "C", "C", "C", "C", "C", "C", "C", "C", "C", "C", "C", "C", "C", "C", "C", "C", "C", "C", "C", "C", "C", "C", "C", "C", "C", "C", "C", "C", "C", "C", "C", "C", "C", "C", "C", "C", "C", "C", "C", "C", "C", "C", "C", "C", "C", "C", "C", "C", "C", "C", "C", "C", "C", "C", "C", "C", "C", "C", "C", "C", "C", "C", "C", "C", "C", "C", "C", "C", "C", "C", "C", "C", "C", "C", "C", "C", "C", "C", "C", "C", "C", "C", "C", "C", "C", "C", "C", "C", "C", "C", "C", "C", "C", "C", "C", "C", "C", "C", "C", "H", "H", "H", "H", "H", "H", "H", "H", "H", "H", "O", "O", "O", "O", "Rh", "Rh", "Rh", "Rh", "O", "O", "O", "O", "O", "O", "O", "O", "Rh", "Rh", "Rh", "Rh", "O", "O", "O", "O", "O", "O", "O", "O", "Rh", "Rh", "Rh", "Rh", "O", "O", "O", "O", "O", "O", "O", "O", "Rh", "Rh", "Rh", "Rh", "O", "O", "O", "O", "O", "O", "O", "O", "Rh", "Rh", "Rh", "Rh", "O", "O", "O", "O", "O", "O", "O", "O"], "cartesian_positions_angstrom": [[-11.134, 1.438, -16.91], [-7.988, 1.435, -16.913], [-4.84, 1.435, -16.912], [-1.696, 1.434, -16.913], [-6.415, 0.484, -16.155], [-3.269, 0.483, -16.151], [-9.563, 0.484, -16.152], [-0.122, 0.488, -16.151], [-7.986, 2.656, -15.42], [-11.136, 2.656, -15.412], [-4.84, 2.658, -15.419], [-1.695, 2.653, -15.418], [-3.266, 3.651, -14.68], [-9.56, 3.65, -14.683], [-6.415, 3.653, -14.682], [-0.124, 3.652, -14.683], [-4.843, 4.345, -13.716], [-1.694, 4.342, -13.708], [-7.991, 4.341, -13.71], [-11.138, 4.332, -13.717], [-12.59, 4.36, -11.603], [-7.552, 4.36, -11.602], [-11.33, 2.167, -11.606], [-5.037, 0.002, -11.6], [-6.288, 2.167, -11.599], [-8.809, 2.167, -11.602], [-1.26, 2.17, -11.608], [-2.506, -0.0, -11.603], [-10.077, 0.004, -11.6], [-3.779, 2.17, -11.603], [-12.591, 4.358, -10.506], [-7.552, 4.362, -10.504], [-11.331, 2.172, -10.508], [-5.036, -0.002, -10.502], [-10.072, -0.002, -10.501], [-8.811, 2.175, -10.502], [-2.518, 4.356, -10.506], [-1.26, 2.173, -10.51], [-6.293, 2.176, -10.501], [-3.778, 2.17, -10.504], [-7.55, 2.905, -10.019], [-10.073, 2.903, -10.021], [-12.589, 2.902, -10.027], [-2.517, 2.9, -10.02], [-8.811, 0.723, -10.015], [-5.033, 2.904, -10.017], [-6.293, 0.722, -10.015], [-1.26, 0.72, -10.019], [-11.333, 0.719, -10.02], [-3.775, 0.718, -10.014], [-2.519, 2.902, -8.472], [-12.589, 2.905, -8.477], [-10.068, 2.903, -8.473], [-1.26, 0.73, -8.47], [-8.818, 0.726, -8.468], [-6.294, 0.725, -8.467], [-7.556, 2.901, -8.472], [-5.036, 2.904, -8.469], [-11.329, 0.726, -8.475], [-3.775, 0.722, -8.469], [-12.585, 1.451, -7.958], [-3.775, 3.631, -7.956], [-7.557, 1.448, -7.952], [-11.329, 3.632, -7.96], [-8.813, 3.632, -7.958], [-2.52, 1.451, -7.955], [-1.26, 3.633, -7.959], [-6.298, 3.629, -7.954], [-5.032, 1.45, -7.954], [-10.076, 1.453, -7.956], [-3.777, 3.631, -6.419], [-7.556, 1.453, -6.412], [-12.588, 1.455, -6.42], [-6.297, 3.633, -6.412], [-8.815, 3.632, -6.42], [-1.258, 3.638, -6.416], [-2.519, 1.456, -6.417], [-5.032, 1.455, -6.415], [-11.327, 3.634, -6.419], [-10.074, 1.451, -6.421], [-10.07, 4.361, -5.905], [-7.558, 4.359, -5.902], [-2.521, 4.362, -5.905], [-11.328, 2.179, -5.906], [-3.775, 2.181, -5.9], [-5.034, 4.36, -5.902], [-6.294, 2.177, -5.9], [-8.818, 2.179, -5.901], [-1.258, 2.181, -5.905], [-12.584, 4.362, -5.903], [-2.518, -0.0, -4.365], [-10.073, -0.003, -4.369], [-7.555, 4.36, -4.362], [-3.777, 2.184, -4.364], [-11.326, 2.178, -4.365], [-6.292, 2.181, -4.362], [-8.811, 2.181, -4.36], [-5.032, 4.363, -4.36], [-1.261, 2.177, -4.365], [-12.59, -0.007, -4.363], [-3.774, 0.732, -3.851], [-5.034, 2.909, -3.849], [-1.258, 0.724, -3.85], [-2.516, 2.907, -3.85], [-11.331, 0.722, -3.851], [0.0, 2.901, -3.851], [-8.817, 0.726, -3.85], [-10.07, 2.909, -3.848], [-6.294, 0.728, -3.85], [-7.552, 2.906, -3.848], [-3.777, 0.727, -2.313], [-5.036, 2.907, -2.313], [-1.259, 0.727, -2.313], [-2.518, 2.907, -2.313], [-11.33, 0.727, -2.313], [0.0, 2.907, -2.313], [-8.812, 0.727, -2.313], [-10.071, 2.907, -2.313], [-6.294, 0.727, -2.313], [-7.553, 2.907, -2.313], [-2.518, 1.454, -1.799], [-3.777, 3.634, -1.799], [0.0, 1.454, -1.799], [-1.259, 3.634, -1.799], [-10.071, 1.454, -1.799], [-11.33, 3.634, -1.799], [-7.553, 1.454, -1.799], [-8.812, 3.634, -1.799], [-5.036, 1.454, -1.799], [-6.294, 3.634, -1.799], [-2.518, 1.454, -0.257], [-3.777, 3.634, -0.257], [0.0, 1.454, -0.257], [-1.259, 3.634, -0.257], [-10.071, 1.454, -0.257], [-11.33, 3.634, -0.257], [-7.553, 1.454, -0.257], [-8.812, 3.634, -0.257], [-5.036, 1.454, -0.257], [-6.294, 3.634, -0.257], [-1.259, 2.18, 0.257], [-2.518, 4.361, 0.257], [-11.33, 2.18, 0.257], [0.0, 4.361, 0.257], [-8.812, 2.18, 0.257], [-10.071, 4.361, 0.257], [-6.294, 2.18, 0.257], [-7.553, 4.361, 0.257], [-3.777, 2.18, 0.257], [-5.036, 4.361, 0.257], [-1.259, 2.18, 1.799], [-2.518, 4.361, 1.799], [-11.33, 2.18, 1.799], [0.0, 4.361, 1.799], [-8.812, 2.18, 1.799], [-10.071, 4.361, 1.799], [-6.294, 2.18, 1.799], [-7.553, 4.361, 1.799], [-3.777, 2.18, 1.799], [-5.036, 4.361, 1.799], [0.0, 2.907, 2.313], [-1.259, 0.727, 2.313], [-10.071, 2.907, 2.313], [-11.33, 0.727, 2.313], [-7.553, 2.907, 2.313], [-8.812, 0.727, 2.313], [-5.036, 2.907, 2.313], [-6.294, 0.727, 2.313], [-2.518, 2.907, 2.313], [-3.777, 0.727, 2.313], [0.006, 2.904, 3.848], [-1.256, 0.722, 3.848], [-10.071, 2.908, 3.847], [-11.326, 0.729, 3.848], [-7.557, 2.907, 3.847], [-8.814, 0.731, 3.849], [-5.036, 2.905, 3.849], [-6.297, 0.726, 3.848], [-2.514, 2.9, 3.849], [-3.777, 0.723, 3.849], [-6.297, 3.633, 4.36], [-11.328, 3.637, 4.362], [-2.516, 1.446, 4.36], [-8.814, 3.637, 4.362], [-5.036, 1.45, 4.362], [-10.071, 1.458, 4.368], [-7.553, 1.455, 4.367], [-3.773, 3.628, 4.359], [-12.587, 1.451, 4.362], [-1.255, 3.628, 4.357], [-6.292, 3.634, 5.9], [-11.327, 3.631, 5.902], [-5.031, 1.452, 5.902], [-1.258, 3.631, 5.895], [-2.517, 1.451, 5.899], [-8.809, 3.632, 5.902], [-7.551, 1.451, 5.906], [-10.069, 1.45, 5.906], [-3.776, 3.633, 5.895], [-12.588, 1.45, 5.901], [-3.773, 2.182, 6.413], [-1.258, 2.179, 6.414], [-2.517, 4.357, 6.412], [-11.33, 2.177, 6.419], [-10.068, -0.003, 6.419], [-6.291, 2.179, 6.413], [-7.552, 4.358, 6.418], [-12.589, -0.004, 6.416], [-5.031, -0.002, 6.414], [-8.811, 2.178, 6.418], [-3.776, 2.18, 7.951], [-2.517, 4.359, 7.95], [-1.259, 2.181, 7.953], [-10.066, -0.006, 7.958], [-6.289, 2.174, 7.952], [-7.552, -0.004, 7.956], [0.003, -0.005, 7.956], [-5.034, 4.36, 7.951], [-11.327, 2.174, 7.957], [-8.809, 2.176, 7.957], [-2.518, 2.908, 8.468], [-8.809, 0.723, 8.47], [-10.068, 2.902, 8.471], [-1.257, 0.726, 8.468], [-3.776, 0.725, 8.465], [-6.294, 0.722, 8.466], [0.004, 2.902, 8.469], [-11.326, 0.72, 8.473], [-7.547, 2.902, 8.466], [-5.035, 2.908, 8.467], [-2.516, 2.901, 10.013], [-1.255, 0.72, 10.018], [-3.773, 0.724, 10.013], [-6.292, 0.721, 10.011], [-8.812, 0.727, 10.013], [-11.329, 0.721, 10.018], [-10.071, 2.908, 10.018], [-7.554, 2.907, 10.014], [-5.03, 2.905, 10.014], [-12.587, 2.904, 10.017], [-2.514, 1.45, 10.504], [-1.259, 3.627, 10.504], [-3.772, 3.631, 10.497], [-5.032, 1.449, 10.499], [-6.289, 3.628, 10.499], [-7.55, 1.451, 10.498], [-8.811, 3.634, 10.499], [-12.587, 1.451, 10.506], [-11.33, 3.63, 10.505], [-10.071, 1.455, 10.5], [-2.503, 1.43, 11.602], [-1.261, 3.645, 11.603], [-3.771, 3.644, 11.596], [-5.028, 1.439, 11.597], [-6.276, 3.632, 11.599], [-12.582, 1.443, 11.602], [-7.553, 1.446, 11.595], [-8.8, 3.635, 11.597], [-10.071, 1.45, 11.597], [-11.333, 3.643, 11.603], [-11.448, 1.303, 13.738], [-8.301, 1.301, 13.742], [-2.004, 1.298, 13.743], [-5.153, 1.299, 13.742], [-0.434, 2.002, 14.696], [-6.731, 2.001, 14.697], [-3.582, 2.001, 14.695], [-9.879, 2.001, 14.694], [-2.009, 3.011, 15.419], [-11.449, 3.014, 15.418], [-5.155, 3.01, 15.419], [-8.304, 3.012, 15.415], [-0.434, 0.823, 16.177], [-3.581, 0.822, 16.178], [-6.727, 0.821, 16.179], [-9.877, 0.821, 16.175], [-2.007, 4.22, 16.926], [-5.154, 4.219, 16.927], [-8.302, 4.22, 16.923], [-11.449, 4.221, 16.928], [-3.579, 3.276, 17.719], [-6.73, 3.276, 17.718], [-9.875, 3.278, 17.72], [-0.434, 3.276, 17.719], [-2.011, 1.095, 18.45], [-5.158, 1.096, 18.45], [-8.305, 1.094, 18.447], [-11.449, 1.098, 18.451], [-3.584, 2.04, 19.225], [-6.732, 2.038, 19.224], [-9.875, 2.041, 19.226], [-0.437, 2.039, 19.225], [-2.011, 2.977, 20.009], [-5.16, 2.977, 20.006], [-8.302, 2.982, 20.005], [-11.452, 2.976, 20.005], [-3.58, 0.8, 20.725], [-6.731, 0.794, 20.72], [-9.878, 0.798, 20.722], [-0.439, 0.798, 20.724], [-2.011, 4.224, 21.507], [-5.155, 4.226, 21.503], [-8.305, 4.225, 21.505], [-11.452, 4.225, 21.503], [-3.585, 3.291, 22.286], [-6.729, 3.296, 22.284], [-9.88, 3.293, 22.285], [-0.436, 3.292, 22.284], [-2.01, 1.114, 23.0], [-5.159, 1.116, 22.997], [-8.304, 1.112, 23.0], [-11.451, 1.114, 22.997], [-3.584, 2.049, 23.785], [-6.732, 2.052, 23.783], [-9.877, 2.049, 23.784], [-0.436, 2.05, 23.782], [-2.01, 2.994, 24.557], [-5.158, 2.993, 24.558], [-8.306, 2.996, 24.562], [-11.451, 2.993, 24.558], [-3.586, 0.811, 25.29], [-6.733, 0.813, 25.286], [-9.882, 0.808, 25.286], [-0.439, 0.813, 25.287]]}, "structure_relaxed_in_r2scan": {"lattice_angstrom": [[0.0, 4.361, 0.0], [-12.589, 0.0, 0.0], [2.831, -1.527, 43.081]], "species": ["Rh", "Rh", "Rh", "Rh", "O", "O", "O", "O", "O", "O", "O", "O", "Rh", "Rh", "Rh", "Rh", "O", "O", "O", "O", "H", "H", "H", "H", "H", "H", "H", "H", "H", "H", "C", "C", "C", "C", "C", "C", "C", "C", "C", "C", "C", "C", "C", "C", "C", "C", "C", "C", "C", "C", "C", "C", "C", "C", "C", "C", "C", "C", "C", "C", "C", "C", "C", "C", "C", "C", "C", "C", "C", "C", "C", "C", "C", "C", "C", "C", "C", "C", "C", "C", "C", "C", "C", "C", "C", "C", "C", "C", "C", "C", "C", "C", "C", "C", "C", "C", "C", "C", "C", "C", "C", "C", "C", "C", "C", "C", "C", "C", "C", "C", "C", "C", "C", "C", "C", "C", "C", "C", "C", "C", "C", "C", "C", "C", "C", "C", "C", "C", "C", "C", "C", "C", "C", "C", "C", "C", "C", "C", "C", "C", "C", "C", "C", "C", "C", "C", "C", "C", "C", "C", "C", "C", "C", "C", "C", "C", "C", "C", "C", "C", "C", "C", "C", "C", "C", "C", "C", "C", "C", "C", "C", "C", "C", "C", "C", "C", "C", "C", "C", "C", "C", "C", "C", "C", "C", "C", "C", "C", "C", "C", "C", "C", "C", "C", "C", "C", "C", "C", "C", "C", "C", "C", "C", "C", "C", "C", "C", "C", "C", "C", "C", "C", "C", "C", "C", "C", "C", "C", "C", "C", "C", "C", "C", "C", "C", "C", "C", "C", "C", "C", "C", "C", "C", "C", "C", "C", "C", "C", "C", "C", "C", "C", "C", "C", "C", "C", "C", "C", "C", "C", "H", "H", "H", "H", "H", "H", "H", "H", "H", "H", "O", "O", "O", "O", "Rh", "Rh", "Rh", "Rh", "O", "O", "O", "O", "O", "O", "O", "O", "Rh", "Rh", "Rh", "Rh", "O", "O", "O", "O", "O", "O", "O", "O", "Rh", "Rh", "Rh", "Rh", "O", "O", "O", "O", "O", "O", "O", "O", "Rh", "Rh", "Rh", "Rh", "O", "O", "O", "O", "O", "O", "O", "O", "Rh", "Rh", "Rh", "Rh", "O", "O", "O", "O", "O", "O", "O", "O"], "cartesian_positions_angstrom": [[-11.135, 1.402, -17.0], [-7.987, 1.402, -16.999], [-4.84, 1.402, -17.0], [-1.693, 1.402, -16.999], [-6.413, 0.462, -16.23], [-3.266, 0.462, -16.228], [-9.562, 0.463, -16.229], [-0.119, 0.463, -16.228], [-7.988, 2.645, -15.52], [-11.135, 2.644, -15.521], [-4.84, 2.645, -15.521], [-1.692, 2.645, -15.52], [-3.266, 3.605, -14.764], [-9.562, 3.606, -14.764], [-6.414, 3.606, -14.765], [-0.119, 3.606, -14.763], [-4.839, 4.333, -13.848], [-1.69, 4.326, -13.84], [-7.989, 4.331, -13.846], [-11.135, 4.326, -13.838], [-12.585, 4.365, -11.619], [-7.562, 4.362, -11.614], [-11.324, 2.174, -11.624], [-5.03, 0.003, -11.609], [-6.294, 2.173, -11.608], [-8.81, 2.173, -11.617], [-1.26, 2.176, -11.618], [-2.509, 0.004, -11.615], [-10.076, 0.003, -11.619], [-3.778, 2.172, -11.611], [-12.587, 4.358, -10.521], [-7.555, 4.359, -10.517], [-11.328, 2.178, -10.524], [-5.036, -0.002, -10.511], [-10.07, -0.001, -10.521], [-8.812, 2.178, -10.517], [-2.515, 4.359, -10.518], [-1.256, 2.176, -10.518], [-6.296, 2.177, -10.508], [-3.775, 2.177, -10.511], [-7.556, 2.908, -10.024], [-10.071, 2.908, -10.03], [-12.586, 2.906, -10.029], [-2.514, 2.906, -10.028], [-8.813, 0.726, -10.024], [-5.035, 2.906, -10.023], [-6.297, 0.723, -10.02], [-1.256, 0.725, -10.025], [-11.329, 0.727, -10.029], [-3.775, 0.724, -10.024], [-2.516, 2.905, -8.482], [-12.59, 2.907, -8.484], [-10.069, 2.907, -8.483], [-1.256, 0.727, -8.48], [-8.811, 0.727, -8.48], [-6.292, 0.725, -8.477], [-7.552, 2.904, -8.478], [-5.037, 2.907, -8.478], [-11.329, 0.726, -8.484], [-3.776, 0.725, -8.479], [-12.586, 1.456, -7.966], [-3.775, 3.633, -7.965], [-7.551, 1.454, -7.962], [-11.33, 3.635, -7.968], [-8.81, 3.636, -7.964], [-2.516, 1.454, -7.965], [-1.259, 3.636, -7.965], [-6.295, 3.635, -7.96], [-5.035, 1.456, -7.963], [-10.071, 1.456, -7.967], [-3.776, 3.63, -6.424], [-7.553, 1.45, -6.423], [-12.589, 1.45, -6.427], [-6.293, 3.631, -6.422], [-8.811, 3.631, -6.424], [-1.257, 3.631, -6.425], [-2.516, 1.45, -6.424], [-5.034, 1.453, -6.424], [-11.33, 3.629, -6.427], [-10.07, 1.45, -6.426], [-10.071, 4.358, -5.91], [-7.552, 4.358, -5.908], [-2.516, 4.358, -5.91], [-11.33, 2.177, -5.911], [-3.774, 2.178, -5.908], [-5.034, 4.361, -5.909], [-6.294, 2.179, -5.908], [-8.812, 2.178, -5.909], [-1.257, 2.179, -5.91], [-12.587, 4.36, -5.91], [-2.516, -0.002, -4.369], [-10.072, -0.003, -4.369], [-7.554, 4.358, -4.368], [-3.776, 2.178, -4.368], [-11.33, 2.178, -4.37], [-6.294, 2.178, -4.368], [-8.812, 2.177, -4.368], [-5.035, 4.359, -4.367], [-1.258, 2.179, -4.369], [-12.589, -0.002, -4.37], [-3.775, 0.725, -3.854], [-5.035, 2.905, -3.854], [-1.258, 0.726, -3.854], [-2.517, 2.905, -3.854], [-11.33, 0.726, -3.854], [0.001, 2.906, -3.854], [-8.813, 0.724, -3.854], [-10.071, 2.905, -3.854], [-6.295, 0.725, -3.854], [-7.553, 2.905, -3.854], [-3.777, 0.727, -2.313], [-5.036, 2.907, -2.313], [-1.259, 0.727, -2.313], [-2.518, 2.907, -2.313], [-11.33, 0.727, -2.313], [0.0, 2.907, -2.313], [-8.812, 0.727, -2.313], [-10.071, 2.907, -2.313], [-6.294, 0.727, -2.313], [-7.553, 2.907, -2.313], [-2.518, 1.454, -1.799], [-3.777, 3.634, -1.799], [0.0, 1.454, -1.799], [-1.259, 3.634, -1.799], [-10.071, 1.454, -1.799], [-11.33, 3.634, -1.799], [-7.553, 1.454, -1.799], [-8.812, 3.634, -1.799], [-5.036, 1.454, -1.799], [-6.294, 3.634, -1.799], [-2.518, 1.454, -0.257], [-3.777, 3.634, -0.257], [0.0, 1.454, -0.257], [-1.259, 3.634, -0.257], [-10.071, 1.454, -0.257], [-11.33, 3.634, -0.257], [-7.553, 1.454, -0.257], [-8.812, 3.634, -0.257], [-5.036, 1.454, -0.257], [-6.294, 3.634, -0.257], [-1.259, 2.18, 0.257], [-2.518, 4.361, 0.257], [-11.33, 2.18, 0.257], [0.0, 4.361, 0.257], [-8.812, 2.18, 0.257], [-10.071, 4.361, 0.257], [-6.294, 2.18, 0.257], [-7.553, 4.361, 0.257], [-3.777, 2.18, 0.257], [-5.036, 4.361, 0.257], [-1.259, 2.18, 1.799], [-2.518, 4.361, 1.799], [-11.33, 2.18, 1.799], [0.0, 4.361, 1.799], [-8.812, 2.18, 1.799], [-10.071, 4.361, 1.799], [-6.294, 2.18, 1.799], [-7.553, 4.361, 1.799], [-3.777, 2.18, 1.799], [-5.036, 4.361, 1.799], [0.0, 2.907, 2.313], [-1.259, 0.727, 2.313], [-10.071, 2.907, 2.313], [-11.33, 0.727, 2.313], [-7.553, 2.907, 2.313], [-8.812, 0.727, 2.313], [-5.036, 2.907, 2.313], [-6.294, 0.727, 2.313], [-2.518, 2.907, 2.313], [-3.777, 0.727, 2.313], [0.001, 2.906, 3.854], [-1.258, 0.726, 3.854], [-10.071, 2.906, 3.854], [-11.328, 0.726, 3.854], [-7.553, 2.907, 3.854], [-8.811, 0.728, 3.855], [-5.035, 2.907, 3.854], [-6.294, 0.727, 3.854], [-2.517, 2.907, 3.854], [-3.777, 0.727, 3.854], [-6.294, 3.634, 4.367], [-11.329, 3.634, 4.369], [-2.517, 1.454, 4.368], [-8.812, 3.635, 4.367], [-5.035, 1.454, 4.368], [-10.07, 1.454, 4.37], [-7.552, 1.455, 4.369], [-3.776, 3.635, 4.367], [-12.587, 1.453, 4.369], [-1.257, 3.634, 4.367], [-6.294, 3.634, 5.908], [-11.329, 3.634, 5.91], [-5.034, 1.453, 5.908], [-1.258, 3.633, 5.908], [-2.517, 1.452, 5.909], [-8.811, 3.634, 5.908], [-7.552, 1.454, 5.909], [-10.07, 1.454, 5.91], [-3.775, 3.634, 5.907], [-12.587, 1.453, 5.91], [-3.776, 2.183, 6.423], [-1.258, 2.182, 6.424], [-2.516, 4.361, 6.424], [-11.329, 2.182, 6.426], [-10.07, 0.001, 6.426], [-6.293, 2.182, 6.423], [-7.552, 4.363, 6.425], [-12.588, 0.0, 6.424], [-5.035, 0.001, 6.423], [-8.811, 2.182, 6.425], [-3.776, 2.18, 7.963], [-2.517, 4.36, 7.964], [-1.26, 2.177, 7.964], [-10.072, -0.003, 7.966], [-6.294, 2.178, 7.963], [-7.552, -0.002, 7.965], [0.001, -0.003, 7.964], [-5.034, 4.359, 7.962], [-11.332, 2.18, 7.967], [-8.812, 2.176, 7.966], [-2.517, 2.91, 8.481], [-8.812, 0.725, 8.481], [-10.07, 2.906, 8.482], [-1.258, 0.726, 8.48], [-3.776, 0.728, 8.479], [-6.292, 0.727, 8.479], [-0.003, 2.908, 8.482], [-11.331, 0.728, 8.481], [-7.553, 2.908, 8.48], [-5.035, 2.908, 8.48], [-2.518, 2.906, 10.026], [-1.258, 0.728, 10.024], [-3.778, 0.728, 10.023], [-6.296, 0.726, 10.023], [-8.811, 0.726, 10.026], [-11.328, 0.726, 10.026], [-10.069, 2.907, 10.029], [-7.554, 2.906, 10.026], [-5.037, 2.906, 10.025], [-12.585, 2.908, 10.028], [-2.518, 1.454, 10.514], [-1.258, 3.636, 10.514], [-3.778, 3.636, 10.513], [-5.037, 1.454, 10.513], [-6.296, 3.635, 10.516], [-7.553, 1.454, 10.517], [-8.81, 3.636, 10.521], [-12.587, 1.455, 10.516], [-11.327, 3.636, 10.521], [-10.069, 1.454, 10.518], [-2.512, 1.447, 11.611], [-1.261, 3.643, 11.613], [-3.777, 3.643, 11.613], [-5.039, 1.446, 11.61], [-6.29, 3.64, 11.616], [-12.58, 1.447, 11.614], [-7.56, 1.446, 11.615], [-8.806, 3.64, 11.62], [-10.069, 1.448, 11.616], [-11.326, 3.642, 11.62], [-11.45, 1.306, 13.824], [-8.306, 1.301, 13.826], [-2.007, 1.299, 13.829], [-5.157, 1.297, 13.834], [-0.436, 2.024, 14.75], [-6.731, 2.023, 14.75], [-3.582, 2.024, 14.75], [-9.876, 2.024, 14.748], [-2.009, 2.985, 15.506], [-11.45, 2.984, 15.506], [-5.156, 2.983, 15.506], [-8.303, 2.985, 15.506], [-0.434, 0.807, 16.215], [-3.583, 0.807, 16.215], [-6.73, 0.806, 16.215], [-9.877, 0.807, 16.214], [-2.009, 4.228, 16.985], [-5.156, 4.227, 16.985], [-8.304, 4.228, 16.984], [-11.45, 4.227, 16.984], [-3.582, 3.336, 17.81], [-6.73, 3.337, 17.809], [-9.877, 3.336, 17.81], [-0.436, 3.338, 17.809], [-2.009, 1.166, 18.446], [-5.156, 1.166, 18.446], [-8.303, 1.166, 18.445], [-11.45, 1.166, 18.445], [-3.582, 2.048, 19.266], [-6.73, 2.048, 19.266], [-9.876, 2.048, 19.266], [-0.435, 2.049, 19.266], [-2.009, 2.925, 20.095], [-5.156, 2.924, 20.094], [-8.303, 2.925, 20.094], [-11.45, 2.925, 20.093], [-3.582, 0.742, 20.703], [-6.73, 0.742, 20.702], [-9.876, 0.742, 20.703], [-0.436, 0.743, 20.702], [-2.009, 4.232, 21.533], [-5.156, 4.232, 21.532], [-8.303, 4.232, 21.533], [-11.451, 4.232, 21.531], [-3.583, 3.36, 22.362], [-6.729, 3.36, 22.362], [-9.878, 3.361, 22.362], [-0.435, 3.359, 22.362], [-2.009, 1.178, 22.972], [-5.156, 1.177, 22.97], [-8.304, 1.178, 22.971], [-11.449, 1.178, 22.97], [-3.583, 2.055, 23.799], [-6.73, 2.054, 23.798], [-9.877, 2.055, 23.799], [-0.434, 2.054, 23.798], [-2.008, 2.935, 24.619], [-5.157, 2.937, 24.62], [-8.303, 2.937, 24.619], [-11.45, 2.937, 24.62], [-3.582, 0.766, 25.255], [-6.729, 0.765, 25.255], [-9.878, 0.766, 25.255], [-0.435, 0.766, 25.255]]}}, {"contact_face": "(110)", "contact_strains_percent": [-1.0, -5.6], "area_angstrom2": 54.9, "formula": "C220H20O48Rh24", "electron_barrier_eV": 4.77, "hole_barrier_eV": 0.53, "interface_energy_J_per_m2": 0.3, "k_mesh": [4, 4, 1], "largest_force_eV_per_angstrom": 0.117, "relaxation_settled": true, "thickest_mixed_layer_angstrom": 0.0, "contact_atoms": 72, "contact_atoms_over_3.6_angstrom_from_the_semiconductors": 66, "structure_from_the_learned_potential": {"lattice_angstrom": [[-1.259, 6.541, 0.0], [-7.553, -4.361, 0.0], [2.343, 1.576, 39.2]], "species": ["O", "O", "O", "O", "O", "O", "O", "O", "O", "Rh", "Rh", "Rh", "Rh", "Rh", "Rh", "O", "O", "O", "O", "O", "O", "H", "H", "H", "H", "H", "H", "H", "H", "H", "H", "C", "C", "C", "C", "C", "C", "C", "C", "C", "C", "C", "C", "C", "C", "C", "C", "C", "C", "C", "C", "C", "C", "C", "C", "C", "C", "C", "C", "C", "C", "C", "C", "C", "C", "C", "C", "C", "C", "C", "C", "C", "C", "C", "C", "C", "C", "C", "C", "C", "C", "C", "C", "C", "C", "C", "C", "C", "C", "C", "C", "C", "C", "C", "C", "C", "C", "C", "C", "C", "C", "C", "C", "C", "C", "C", "C", "C", "C", "C", "C", "C", "C", "C", "C", "C", "C", "C", "C", "C", "C", "C", "C", "C", "C", "C", "C", "C", "C", "C", "C", "C", "C", "C", "C", "C", "C", "C", "C", "C", "C", "C", "C", "C", "C", "C", "C", "C", "C", "C", "C", "C", "C", "C", "C", "C", "C", "C", "C", "C", "C", "C", "C", "C", "C", "C", "C", "C", "C", "C", "C", "C", "C", "C", "C", "C", "C", "C", "C", "C", "C", "C", "C", "C", "C", "C", "C", "C", "C", "C", "C", "C", "C", "C", "C", "C", "C", "C", "C", "C", "C", "C", "C", "C", "C", "C", "C", "C", "C", "C", "C", "C", "C", "C", "C", "C", "C", "C", "C", "C", "C", "C", "C", "C", "C", "C", "C", "C", "C", "C", "C", "C", "C", "C", "C", "C", "C", "C", "C", "C", "C", "C", "C", "C", "C", "C", "C", "C", "C", "C", "C", "H", "H", "H", "H", "H", "H", "H", "H", "H", "H", "O", "O", "O", "O", "O", "O", "Rh", "Rh", "Rh", "Rh", "Rh", "Rh", "O", "O", "O", "O", "O", "O", "O", "O", "O", "O", "O", "O", "Rh", "Rh", "Rh", "Rh", "Rh", "Rh", "O", "O", "O", "O", "O", "O", "O", "O", "O", "O", "O", "O", "Rh", "Rh", "Rh", "Rh", "Rh", "Rh", "O", "O", "O"], "cartesian_positions_angstrom": [[-6.34, 0.054, -16.762], [-1.723, 5.142, -16.763], [-3.403, -0.672, -16.763], [-5.392, 3.42, -16.015], [-2.455, 2.693, -16.017], [-7.07, -2.392, -16.016], [-1.554, 0.427, -15.084], [-4.492, 1.152, -15.081], [-7.428, 1.881, -15.079], [-6.253, 0.386, -14.88], [-1.638, 5.474, -14.881], [-3.315, -0.341, -14.88], [-1.018, 2.194, -14.741], [-3.954, 2.919, -14.739], [-5.632, -2.893, -14.737], [-3.398, 4.73, -14.397], [-8.015, -0.357, -14.4], [-5.076, -1.082, -14.394], [-2.547, 2.306, -13.528], [-5.482, 3.036, -13.528], [-7.17, -2.786, -13.531], [-6.286, 2.192, -11.611], [-5.033, 0.001, -11.601], [-5.038, 4.351, -11.6], [-6.298, -2.193, -11.607], [-1.267, 2.181, -11.602], [-7.55, -0.019, -11.599], [-2.515, 4.35, -11.603], [-7.541, -4.338, -11.601], [-3.758, 2.187, -11.606], [-2.516, 0.014, -11.602], [-6.292, 2.181, -10.513], [-6.29, -2.183, -10.509], [-5.035, -0.001, -10.502], [-5.034, 4.361, -10.502], [-1.258, 2.179, -10.506], [-7.552, -0.003, -10.501], [-3.774, 2.182, -10.509], [-8.808, 2.181, -10.503], [-2.516, 4.359, -10.504], [-2.518, 0.005, -10.503], [-6.29, -3.635, -10.013], [-2.515, -1.451, -10.015], [-1.258, 5.088, -10.016], [-2.516, 2.906, -10.012], [-1.255, 0.726, -10.012], [-7.548, -1.459, -10.014], [-6.294, 0.728, -10.015], [-5.035, -1.455, -10.017], [-5.033, 2.905, -10.014], [-3.778, 0.73, -10.014], [-6.295, -3.635, -8.469], [-2.518, -1.457, -8.47], [-2.515, 2.908, -8.469], [-5.034, -1.459, -8.476], [-1.255, 5.09, -8.473], [-5.032, 2.91, -8.475], [-1.257, 0.727, -8.469], [-7.551, -1.452, -8.471], [-3.778, 0.73, -8.471], [-6.291, 0.724, -8.471], [-3.778, -0.726, -7.963], [-5.032, -2.91, -7.962], [-5.036, 1.459, -7.963], [-1.258, -0.728, -7.963], [-6.289, -0.73, -7.959], [-1.257, 3.636, -7.958], [-3.776, 3.631, -7.957], [-2.518, 1.453, -7.958], [-7.549, 1.452, -7.958], [-7.552, -2.906, -7.956], [-3.776, -0.725, -6.418], [-5.033, 1.458, -6.422], [-6.293, 3.635, -6.419], [-3.775, 3.636, -6.416], [-6.294, -0.724, -6.416], [-1.255, -0.729, -6.42], [-2.514, 1.458, -6.415], [-7.552, 1.453, -6.415], [-1.257, 3.64, -6.415], [-7.552, -2.904, -6.413], [-3.775, -2.18, -5.903], [-7.552, -4.359, -5.906], [-3.775, 2.182, -5.904], [-5.036, 0.006, -5.903], [-6.292, -2.178, -5.904], [-2.513, 0.001, -5.908], [-1.256, 2.186, -5.904], [-7.551, 0.001, -5.9], [-6.293, 2.181, -5.904], [-2.517, 4.361, -5.906], [-8.812, 2.178, -4.367], [-3.775, -2.179, -4.365], [-3.776, 2.185, -4.366], [-1.257, 2.183, -4.366], [-2.517, 0.001, -4.368], [-5.034, 0.004, -4.364], [-6.291, -2.178, -4.364], [-7.553, 0.0, -4.362], [-2.52, 4.361, -4.369], [-6.292, 2.182, -4.366], [-5.032, -1.45, -3.853], [-6.295, 0.729, -3.855], [-2.517, -1.451, -3.855], [-3.774, 0.73, -3.855], [-5.035, 2.909, -3.854], [-1.258, 0.729, -3.856], [-2.516, 2.909, -3.854], [-6.294, -3.634, -3.856], [-7.552, -1.454, -3.854], [-1.262, 5.085, -3.854], [-5.036, -1.454, -2.313], [-6.294, 0.727, -2.313], [-2.518, -1.454, -2.313], [-3.777, 0.727, -2.313], [-5.036, 2.907, -2.313], [-1.259, 0.727, -2.313], [-2.518, 2.907, -2.313], [-6.294, -3.634, -2.313], [-7.553, -1.454, -2.313], [-1.259, 5.088, -2.313], [-3.777, -0.727, -1.799], [-5.036, 1.454, -1.799], [-1.259, -0.727, -1.799], [-2.518, 1.454, -1.799], [-3.777, 3.634, -1.799], [-7.553, -2.907, -1.799], [-1.259, 3.634, -1.799], [-5.036, -2.907, -1.799], [-6.294, -0.727, -1.799], [-7.553, 1.454, -1.799], [-3.777, -0.727, -0.257], [-5.036, 1.454, -0.257], [-1.259, -0.727, -0.257], [-2.518, 1.454, -0.257], [-3.777, 3.634, -0.257], [-7.553, -2.907, -0.257], [-1.259, 3.634, -0.257], [-5.036, -2.907, -0.257], [-6.294, -0.727, -0.257], [-7.553, 1.454, -0.257], [-2.518, 0.0, 0.257], [-3.777, 2.18, 0.257], [-7.553, -4.361, 0.257], [-1.259, 2.18, 0.257], [-2.518, 4.361, 0.257], [-6.294, -2.18, 0.257], [-7.553, 0.0, 0.257], [-3.777, -2.18, 0.257], [-5.036, 0.0, 0.257], [-6.294, 2.18, 0.257], [-2.518, 0.0, 1.799], [-3.777, 2.18, 1.799], [-7.553, -4.361, 1.799], [-1.259, 2.18, 1.799], [-2.518, 4.361, 1.799], [-6.294, -2.18, 1.799], [-7.553, 0.0, 1.799], [-3.777, -2.18, 1.799], [-5.036, 0.0, 1.799], [-6.294, 2.18, 1.799], [-1.259, 0.727, 2.313], [-2.518, 2.907, 2.313], [-6.294, -3.634, 2.313], [-7.553, -1.454, 2.313], [-1.259, 5.088, 2.313], [-5.036, -1.454, 2.313], [-6.294, 0.727, 2.313], [-2.518, -1.454, 2.313], [-3.777, 0.727, 2.313], [-5.036, 2.907, 2.313], [-1.257, 0.733, 3.854], [-2.515, 2.91, 3.857], [-6.295, -3.629, 3.854], [-7.553, -1.452, 3.855], [-1.254, 5.095, 3.854], [-5.034, -1.45, 3.857], [-6.294, 0.73, 3.854], [-2.515, -1.447, 3.854], [-3.772, 0.732, 3.854], [-5.036, 2.911, 3.856], [-1.255, -0.721, 4.367], [-3.774, -0.722, 4.371], [-1.256, 3.641, 4.368], [-7.549, 1.459, 4.371], [-5.034, 1.455, 4.367], [-7.552, -2.904, 4.374], [-2.515, 1.456, 4.371], [-6.296, -0.724, 4.368], [-6.295, 3.636, 4.371], [-3.776, 3.639, 4.37], [-2.515, 5.823, 5.906], [-3.776, -0.723, 5.911], [-1.256, 3.64, 5.91], [-5.031, 1.456, 5.907], [-6.292, 3.636, 5.91], [-7.551, -2.901, 5.913], [-6.291, -0.725, 5.906], [-2.515, 1.457, 5.908], [-7.548, 1.458, 5.908], [-3.774, 3.638, 5.911], [-3.772, 2.184, 6.425], [-5.034, 4.364, 6.426], [-2.516, 4.37, 6.423], [-2.516, 0.004, 6.421], [-7.549, 0.005, 6.424], [-8.807, 2.183, 6.425], [-1.26, 2.185, 6.424], [-5.035, 0.002, 6.428], [-6.29, 2.182, 6.426], [-6.289, -2.178, 6.427], [-3.778, 2.188, 7.968], [-5.032, 4.372, 7.972], [-2.516, 0.016, 7.964], [-8.81, 2.192, 7.969], [-2.518, 4.373, 7.968], [-7.554, 0.008, 7.968], [-5.03, 0.007, 7.968], [-1.259, 2.189, 7.967], [-6.297, 2.184, 7.97], [-6.296, -2.174, 7.969], [-2.519, 2.917, 8.482], [-1.257, 0.736, 8.487], [-5.038, 2.914, 8.479], [-5.038, -1.446, 8.483], [-6.291, 0.729, 8.483], [-7.552, -1.446, 8.484], [-1.258, 5.098, 8.485], [-3.774, 0.736, 8.484], [-7.551, 2.915, 8.485], [-3.775, 5.105, 8.484], [-5.036, 2.919, 10.021], [-7.556, -1.451, 10.026], [-3.773, 0.741, 10.024], [-1.259, 0.735, 10.03], [-2.523, 2.915, 10.026], [-6.29, 0.739, 10.025], [-7.552, 2.913, 10.026], [-5.033, -1.444, 10.026], [-1.259, 5.092, 10.029], [-3.778, 5.095, 10.027], [-3.778, 3.642, 10.52], [-1.262, 3.637, 10.51], [-6.295, 3.645, 10.509], [-3.776, -0.713, 10.506], [-6.296, -0.72, 10.505], [-2.516, 1.465, 10.518], [-5.031, 1.467, 10.512], [-2.517, 5.82, 10.512], [-7.55, -2.904, 10.519], [-7.554, 1.459, 10.508], [-3.774, 3.623, 11.619], [-1.266, 3.627, 11.609], [-2.508, 1.464, 11.614], [-5.018, 1.478, 11.608], [-3.776, -0.706, 11.605], [-6.303, 3.627, 11.606], [-6.295, -0.724, 11.604], [-7.564, -2.913, 11.617], [-7.545, 1.474, 11.604], [-1.25, -0.706, 11.611], [-1.044, 1.014, 13.525], [-6.913, 2.47, 13.523], [-3.976, 1.736, 13.526], [-4.818, 4.185, 14.378], [-6.499, -1.628, 14.378], [-1.883, 3.459, 14.382], [-5.377, 2.372, 14.733], [-7.056, -3.442, 14.731], [-2.44, 1.647, 14.734], [-4.738, -0.889, 14.872], [-7.675, -0.161, 14.875], [-3.059, 4.928, 14.875], [-5.912, 0.606, 15.091], [-1.295, 5.694, 15.094], [-2.974, -0.119, 15.095], [-6.812, 2.879, 16.009], [-3.874, 2.154, 16.01], [-0.937, 1.428, 16.009], [-7.768, -0.53, 16.75], [-4.83, -1.254, 16.749], [-3.152, 4.56, 16.751], [-5.71, 1.052, 17.798], [-8.647, 1.777, 17.798], [-2.772, 0.325, 17.799], [-6.259, -0.725, 18.003], [-1.644, 4.361, 18.003], [-3.322, -1.452, 18.003], [-1.007, 1.107, 17.935], [-3.945, 1.833, 17.936], [-6.882, 2.56, 17.935], [-6.802, -2.503, 18.141], [-2.187, 2.583, 18.14], [-5.124, 3.311, 18.141], [-7.727, -0.353, 19.273], [-3.112, 4.734, 19.273], [-4.79, -1.08, 19.274], [-1.026, 1.045, 19.911], [-3.964, 1.773, 19.91], [-6.902, 2.499, 19.91], [-6.555, -1.886, 21.344], [-1.939, 3.201, 21.344], [-4.876, 3.927, 21.345], [-7.106, -3.664, 21.183], [-2.491, 1.424, 21.183], [-5.428, 2.15, 21.183], [-3.111, 4.712, 21.252], [-4.789, -1.103, 21.252], [-7.727, -0.375, 21.251], [-1.354, 5.463, 21.092], [-3.031, -0.352, 21.092], [-5.968, 0.375, 21.092]]}, "structure_relaxed_in_r2scan": {"lattice_angstrom": [[-1.259, 6.541, 0.0], [-7.553, -4.361, 0.0], [2.347, 1.58, 39.309]], "species": ["O", "O", "O", "O", "O", "O", "O", "O", "O", "Rh", "Rh", "Rh", "Rh", "Rh", "Rh", "O", "O", "O", "O", "O", "O", "H", "H", "H", "H", "H", "H", "H", "H", "H", "H", "C", "C", "C", "C", "C", "C", "C", "C", "C", "C", "C", "C", "C", "C", "C", "C", "C", "C", "C", "C", "C", "C", "C", "C", "C", "C", "C", "C", "C", "C", "C", "C", "C", "C", "C", "C", "C", "C", "C", "C", "C", "C", "C", "C", "C", "C", "C", "C", "C", "C", "C", "C", "C", "C", "C", "C", "C", "C", "C", "C", "C", "C", "C", "C", "C", "C", "C", "C", "C", "C", "C", "C", "C", "C", "C", "C", "C", "C", "C", "C", "C", "C", "C", "C", "C", "C", "C", "C", "C", "C", "C", "C", "C", "C", "C", "C", "C", "C", "C", "C", "C", "C", "C", "C", "C", "C", "C", "C", "C", "C", "C", "C", "C", "C", "C", "C", "C", "C", "C", "C", "C", "C", "C", "C", "C", "C", "C", "C", "C", "C", "C", "C", "C", "C", "C", "C", "C", "C", "C", "C", "C", "C", "C", "C", "C", "C", "C", "C", "C", "C", "C", "C", "C", "C", "C", "C", "C", "C", "C", "C", "C", "C", "C", "C", "C", "C", "C", "C", "C", "C", "C", "C", "C", "C", "C", "C", "C", "C", "C", "C", "C", "C", "C", "C", "C", "C", "C", "C", "C", "C", "C", "C", "C", "C", "C", "C", "C", "C", "C", "C", "C", "C", "C", "C", "C", "C", "C", "C", "C", "C", "C", "C", "C", "C", "C", "C", "C", "C", "C", "C", "H", "H", "H", "H", "H", "H", "H", "H", "H", "H", "O", "O", "O", "O", "O", "O", "Rh", "Rh", "Rh", "Rh", "Rh", "Rh", "O", "O", "O", "O", "O", "O", "O", "O", "O", "O", "O", "O", "Rh", "Rh", "Rh", "Rh", "Rh", "Rh", "O", "O", "O", "O", "O", "O", "O", "O", "O", "O", "O", "O", "Rh", "Rh", "Rh", "Rh", "Rh", "Rh", "O", "O", "O"], "cartesian_positions_angstrom": [[-6.347, 0.039, -16.819], [-1.732, 5.127, -16.818], [-3.41, -0.687, -16.818], [-5.401, 3.398, -16.084], [-2.464, 2.67, -16.085], [-7.079, -2.418, -16.085], [-1.555, 0.42, -15.117], [-4.492, 1.147, -15.113], [-7.428, 1.873, -15.115], [-6.248, 0.388, -14.946], [-1.632, 5.476, -14.944], [-3.311, -0.338, -14.944], [-1.019, 2.205, -14.822], [-3.956, 2.932, -14.822], [-5.635, -2.883, -14.821], [-3.39, 4.739, -14.484], [-8.006, -0.35, -14.485], [-5.07, -1.077, -14.482], [-2.546, 2.343, -13.606], [-5.482, 3.072, -13.605], [-7.168, -2.756, -13.606], [-6.291, 2.191, -11.617], [-5.042, -0.006, -11.619], [-5.05, 4.34, -11.616], [-6.308, -2.189, -11.616], [-1.267, 2.178, -11.613], [-7.559, -0.014, -11.617], [-2.526, 4.341, -11.617], [-7.552, -4.347, -11.615], [-3.779, 2.183, -11.617], [-2.522, 0.005, -11.616], [-6.299, 2.176, -10.52], [-6.297, -2.184, -10.519], [-5.041, -0.005, -10.518], [-5.04, 4.355, -10.518], [-1.262, 2.176, -10.518], [-7.556, -0.006, -10.516], [-3.783, 2.175, -10.521], [-8.814, 2.177, -10.516], [-2.523, 4.353, -10.517], [-2.522, -0.004, -10.515], [-6.298, -3.634, -10.025], [-2.526, -1.456, -10.028], [-1.266, 5.086, -10.029], [-2.526, 2.903, -10.025], [-1.265, 0.726, -10.026], [-7.559, -1.456, -10.025], [-6.301, 0.727, -10.027], [-5.042, -1.455, -10.026], [-5.043, 2.905, -10.025], [-3.785, 0.726, -10.027], [-6.298, -3.639, -8.481], [-2.521, -1.458, -8.482], [-2.519, 2.904, -8.481], [-5.037, -1.458, -8.481], [-1.262, 5.084, -8.482], [-5.038, 2.904, -8.481], [-1.261, 0.723, -8.481], [-7.556, -1.457, -8.481], [-3.778, 0.723, -8.481], [-6.297, 0.722, -8.481], [-3.783, -0.726, -7.965], [-5.043, -2.908, -7.964], [-5.042, 1.455, -7.966], [-1.266, -0.726, -7.965], [-6.3, -0.727, -7.964], [-1.265, 3.636, -7.963], [-3.782, 3.634, -7.964], [-2.524, 1.455, -7.964], [-7.56, 1.454, -7.964], [-7.56, -2.906, -7.963], [-3.779, -0.729, -6.426], [-5.037, 1.452, -6.426], [-6.297, 3.632, -6.425], [-3.78, 3.633, -6.425], [-6.296, -0.728, -6.425], [-1.261, -0.729, -6.425], [-2.519, 1.453, -6.425], [-7.555, 1.451, -6.424], [-1.26, 3.634, -6.424], [-7.555, -2.908, -6.424], [-3.782, -2.179, -5.909], [-7.558, -4.36, -5.909], [-3.781, 2.182, -5.909], [-5.04, 0.002, -5.909], [-6.298, -2.179, -5.909], [-2.523, 0.002, -5.91], [-1.263, 2.183, -5.908], [-7.557, 0.001, -5.908], [-6.298, 2.181, -5.909], [-2.523, 4.362, -5.909], [-8.813, 2.179, -4.368], [-3.778, -2.181, -4.368], [-3.777, 2.181, -4.369], [-1.26, 2.181, -4.368], [-2.519, -0.0, -4.369], [-5.036, 0.0, -4.369], [-6.295, -2.181, -4.368], [-7.555, -0.0, -4.368], [-2.519, 4.36, -4.368], [-6.296, 2.18, -4.369], [-5.038, -1.452, -3.854], [-6.296, 0.728, -3.854], [-2.52, -1.452, -3.854], [-3.778, 0.729, -3.854], [-5.037, 2.908, -3.854], [-1.261, 0.728, -3.854], [-2.52, 2.909, -3.853], [-6.297, -3.633, -3.854], [-7.555, -1.453, -3.853], [-1.262, 5.088, -3.853], [-5.036, -1.454, -2.313], [-6.294, 0.727, -2.313], [-2.518, -1.454, -2.313], [-3.777, 0.727, -2.313], [-5.036, 2.907, -2.313], [-1.259, 0.727, -2.313], [-2.518, 2.907, -2.313], [-6.294, -3.634, -2.313], [-7.553, -1.454, -2.313], [-1.259, 5.088, -2.313], [-3.777, -0.727, -1.799], [-5.036, 1.454, -1.799], [-1.259, -0.727, -1.799], [-2.518, 1.454, -1.799], [-3.777, 3.634, -1.799], [-7.553, -2.907, -1.799], [-1.259, 3.634, -1.799], [-5.036, -2.907, -1.799], [-6.294, -0.727, -1.799], [-7.553, 1.454, -1.799], [-3.777, -0.727, -0.257], [-5.036, 1.454, -0.257], [-1.259, -0.727, -0.257], [-2.518, 1.454, -0.257], [-3.777, 3.634, -0.257], [-7.553, -2.907, -0.257], [-1.259, 3.634, -0.257], [-5.036, -2.907, -0.257], [-6.294, -0.727, -0.257], [-7.553, 1.454, -0.257], [-2.518, 0.0, 0.257], [-3.777, 2.18, 0.257], [-7.553, -4.361, 0.257], [-1.259, 2.18, 0.257], [-2.518, 4.361, 0.257], [-6.294, -2.18, 0.257], [-7.553, 0.0, 0.257], [-3.777, -2.18, 0.257], [-5.036, 0.0, 0.257], [-6.294, 2.18, 0.257], [-2.518, 0.0, 1.799], [-3.777, 2.18, 1.799], [-7.553, -4.361, 1.799], [-1.259, 2.18, 1.799], [-2.518, 4.361, 1.799], [-6.294, -2.18, 1.799], [-7.553, 0.0, 1.799], [-3.777, -2.18, 1.799], [-5.036, 0.0, 1.799], [-6.294, 2.18, 1.799], [-1.259, 0.727, 2.313], [-2.518, 2.907, 2.313], [-6.294, -3.634, 2.313], [-7.553, -1.454, 2.313], [-1.259, 5.088, 2.313], [-5.036, -1.454, 2.313], [-6.294, 0.727, 2.313], [-2.518, -1.454, 2.313], [-3.777, 0.727, 2.313], [-5.036, 2.907, 2.313], [-1.257, 0.725, 3.853], [-2.516, 2.905, 3.854], [-6.294, -3.636, 3.854], [-7.552, -1.456, 3.854], [-1.256, 5.086, 3.853], [-5.034, -1.456, 3.854], [-6.293, 0.725, 3.853], [-2.516, -1.455, 3.854], [-3.775, 0.724, 3.853], [-5.033, 2.906, 3.854], [-1.258, -0.727, 4.367], [-3.776, -0.727, 4.368], [-1.259, 3.634, 4.368], [-7.552, 1.454, 4.368], [-5.035, 1.453, 4.367], [-7.553, -2.908, 4.369], [-2.517, 1.453, 4.368], [-6.294, -0.727, 4.367], [-6.294, 3.633, 4.368], [-3.776, 3.634, 4.369], [-2.513, 5.813, 5.907], [-3.774, -0.73, 5.908], [-1.255, 3.632, 5.908], [-5.032, 1.45, 5.908], [-6.291, 3.631, 5.908], [-7.549, -2.91, 5.909], [-6.292, -0.729, 5.908], [-2.514, 1.452, 5.908], [-7.549, 1.452, 5.908], [-3.773, 3.632, 5.91], [-3.776, 2.181, 6.424], [-5.035, 4.362, 6.425], [-2.516, 4.363, 6.424], [-2.517, 0.0, 6.422], [-7.552, 0.001, 6.425], [-8.81, 2.181, 6.425], [-1.258, 2.181, 6.424], [-5.035, -0.0, 6.425], [-6.292, 2.181, 6.424], [-6.293, -2.179, 6.425], [-3.772, 2.18, 7.964], [-5.028, 4.359, 7.965], [-2.513, -0.001, 7.962], [-8.806, 2.179, 7.964], [-2.514, 4.358, 7.964], [-7.548, -0.001, 7.964], [-5.029, -0.003, 7.964], [-1.254, 2.177, 7.964], [-6.289, 2.177, 7.963], [-6.29, -2.182, 7.964], [-2.516, 2.909, 8.481], [-1.258, 0.728, 8.482], [-5.035, 2.91, 8.48], [-5.034, -1.452, 8.48], [-6.292, 0.728, 8.48], [-7.553, -1.45, 8.48], [-1.26, 5.09, 8.48], [-3.776, 0.731, 8.481], [-7.55, 2.91, 8.48], [-3.774, 5.092, 8.481], [-5.031, 2.907, 10.023], [-7.548, -1.456, 10.025], [-3.772, 0.729, 10.025], [-1.252, 0.729, 10.025], [-2.513, 2.906, 10.026], [-6.288, 0.726, 10.023], [-7.549, 2.906, 10.024], [-5.031, -1.455, 10.025], [-1.252, 5.087, 10.025], [-3.772, 5.087, 10.028], [-3.774, 3.636, 10.518], [-1.256, 3.636, 10.515], [-6.292, 3.636, 10.515], [-3.775, -0.722, 10.513], [-6.292, -0.724, 10.514], [-2.514, 1.457, 10.517], [-5.035, 1.458, 10.515], [-2.514, 5.819, 10.513], [-7.548, -2.904, 10.519], [-7.549, 1.456, 10.516], [-3.777, 3.621, 11.618], [-1.256, 3.627, 11.615], [-2.513, 1.456, 11.613], [-5.025, 1.462, 11.611], [-3.773, -0.716, 11.614], [-6.298, 3.621, 11.614], [-6.292, -0.726, 11.614], [-7.555, -2.91, 11.616], [-7.539, 1.47, 11.613], [-1.25, -0.708, 11.612], [-1.038, 1.029, 13.574], [-6.908, 2.494, 13.572], [-3.969, 1.765, 13.573], [-4.808, 4.184, 14.416], [-6.487, -1.632, 14.416], [-1.87, 3.456, 14.418], [-5.375, 2.376, 14.783], [-7.054, -3.44, 14.784], [-2.438, 1.648, 14.784], [-4.728, -0.895, 14.906], [-7.665, -0.169, 14.907], [-3.049, 4.92, 14.906], [-5.908, 0.589, 15.109], [-1.292, 5.676, 15.111], [-2.972, -0.138, 15.113], [-6.818, 2.85, 16.045], [-3.881, 2.122, 16.046], [-0.943, 1.394, 16.046], [-7.774, -0.554, 16.77], [-4.837, -1.28, 16.77], [-3.158, 4.534, 16.77], [-5.704, 1.052, 17.886], [-8.641, 1.779, 17.887], [-2.766, 0.325, 17.887], [-6.259, -0.727, 18.036], [-1.643, 4.361, 18.036], [-3.321, -1.454, 18.036], [-1.006, 1.104, 17.984], [-3.944, 1.831, 17.983], [-6.881, 2.558, 17.983], [-6.808, -2.504, 18.13], [-2.192, 2.584, 18.13], [-5.13, 3.311, 18.13], [-7.722, -0.338, 19.298], [-3.106, 4.75, 19.298], [-4.784, -1.064, 19.298], [-1.015, 1.086, 19.964], [-3.952, 1.812, 19.963], [-6.89, 2.539, 19.963], [-6.547, -1.873, 21.351], [-1.931, 3.215, 21.351], [-4.868, 3.942, 21.35], [-7.103, -3.652, 21.226], [-2.487, 1.436, 21.226], [-5.425, 2.163, 21.226], [-3.11, 4.721, 21.278], [-4.788, -1.093, 21.277], [-7.725, -0.366, 21.277], [-1.358, 5.475, 21.161], [-3.036, -0.34, 21.16], [-5.974, 0.387, 21.161]]}}], "notes_on_the_results": {"notes": ["at hole barriers under 0.59 eV the Fermi level is inside r²SCAN's own valence band, whose holes may hold the barrier up"]}, "run_times": ["structure search with the learned potential PET-MAD, 3 runs (301 to 324 atoms): 1,497 to 2,348 s each on 16 vCPUs (AMD EPYC, Intel Xeon).", "r²SCAN relaxation in our DFT code, 2 runs (312 to 324 atoms): 323 to 852 s each on 16 vCPUs (AMD EPYC, Intel Xeon).", "r²SCAN single point in our DFT code, 2 runs (312 to 324 atoms): 846 to 2,900 s each on 16 vCPUs (AMD EPYC, Intel Xeon)."]}